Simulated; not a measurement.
{"material": "amorphous Ta₇₄Nb₆Te₂₀ oxide", "family": "optical oxide films and glasses", "design": {"base": "Ta", "second": "Nb", "second_percent": 6, "third": "Te", "third_percent": 20, "fourth": null, "fourth_percent": 0}, "nominal_atomic_percent": {"Nb": 1.76, "O": 70.59, "Ta": 21.76, "Te": 5.88}, "method": "One cell of this glass, which learned potentials quenched from the melt and DFT then relaxed. One cell's values scatter about the glass's. Springs kept the hot anions from pairing. So fast a quench leaves more disorder than a real glass has, and the composition may really crystallise or unmix. VASP then calculated the cells in r²SCAN+rVV10 at one k-point, without spin. A cell counts as relaxed if no force is over 0.15 eV/Å. A learned potential proposes how the ions follow a strain or a field, and directions in which it slides are pinned. That can leave one cell's modulus a fifth too high. The moduli are Voigt's averages, an upper bound. Neighbours are counted within 1.32 times the cation's usual distance to its three nearest anions, and their means are over the cations. The mean bond length averages each kind of bond's median. The formation energy is from the elements' crystals and molecules, whose runs had their own cutoff and k-meshes, with no correction. The electrons' responses are plain r²SCAN's. The spectrum is of independent electrons on a finer mesh, with the empty bands raised by HSE06's shift. Tauc's line is fitted where α is 30,000 to 200,000 per cm, and no gap is given where it ends well below the cells' lowest transitions. The index is at 633 nm, from ε∞ in a finite field, with that spectrum's dispersion.", "check_against_measurements": {"summary": "Against measurements on dense films and bulk glasses of oxides and oxynitrides, this method's mean error, and its root-mean-square error in a change, were: density 1% low and 5% (45 cases); Young's modulus 18% low and 21% (29 cases); index 1% high and 3% (34 cases); dielectric constant κ 3% low and 37% (76 cases); Tauc gap 13% low and 23% (31 cases, and 1 with no value). Over amorphous materials of all sorts, they were 1% high and 2% for 50 bond lengths, and 1% high and 13% for 53 coordination numbers. No formation energy or thermal conductivity was compared.", "properties": {"density": {"bar": "met", "least_change_taken_as_resolved": "12%"}, "Young's modulus": {"bar": "missed, with an error in a change of 21% (23% among films), against a bar of 11% and 64% for predicting no change", "least_change_taken_as_resolved": "26%"}, "refractive index": {"bar": "missed, with an error in a change of 4.1% among films, against a bar of 3.5% and 19% for predicting no change", "least_change_taken_as_resolved": "7%"}, "dielectric constant κ": {"bar": "missed, with an error in a change of 37% (45% among films), against a bar of 15% and 90% for predicting no change", "least_change_taken_as_resolved": "57%"}, "Tauc gap": {"bar": "missed, with an error in a change of 23%, against a bar of 9% and 39% for predicting no change", "least_change_taken_as_resolved": "26%"}, "mean bond length": {"bar": "missed, with an error in a change of 2.7% among films, against a bar of 2% and 22% for predicting no change", "least_change_taken_as_resolved": "4%"}, "mean coordination number": {"bar": "missed, with an error in a change of 13% (15% among films), against a bar of 10% and 69% for predicting no change", "least_change_taken_as_resolved": "17%"}}}, "atoms_in_the_cell": {"Nb": 1, "O": 72, "Ta": 23, "Te": 6}, "density_g_per_cm3": 6.821, "youngs_modulus_gpa": 92.284, "mean_coordination": 5.2, "mean_bond_length_angstrom": 1.941, "formation_energy_ev_per_atom": -2.686, "static_dielectric_constant": 20.66, "refractive_index": 2.111, "tauc_gap_ev": 4.141, "bulk_modulus_gpa": 61.519, "shear_modulus_gpa": 36.914, "electronic_dielectric_constant": 4.25, "hse06_gap_between_levels_at_gamma_ev": 4.279, "failures": [], "structure_from_the_learned_potential": {"cubic_cell_side_angstrom": 11.415, "positions_angstrom": {"Nb": [[4.783, 5.442, 3.225]], "O": [[8.676, 0.161, 4.788], [4.064, 4.086, 1.989], [7.586, 1.883, 6.648], [11.027, 10.565, 4.319], [0.609, 6.463, 4.286], [0.239, 6.64, 0.292], [3.052, 4.094, 7.536], [7.205, 1.275, 11.276], [2.996, 11.399, 9.774], [5.543, 9.628, 3.777], [0.896, 9.968, 0.139], [3.581, 6.624, 7.327], [1.315, 8.686, 2.226], [1.529, 2.882, 2.184], [7.181, 3.943, 0.02], [1.608, 1.144, 5.414], [5.979, 1.916, 8.939], [0.243, 1.256, 10.479], [3.026, 6.287, 2.741], [5.242, 5.908, 0.617], [10.201, 1.864, 6.977], [0.431, 4.828, 6.577], [3.931, 1.608, 3.082], [9.124, 5.139, 2.063], [6.431, 0.343, 2.399], [4.637, 7.653, 9.893], [10.802, 1.0, 1.845], [9.884, 9.155, 1.629], [5.483, 7.171, 3.117], [2.337, 10.11, 6.603], [4.584, 5.214, 5.061], [9.046, 2.04, 9.54], [5.582, 7.983, 5.921], [2.982, 10.462, 3.314], [7.449, 8.135, 8.368], [9.472, 6.434, 7.35], [8.228, 3.094, 4.268], [0.822, 7.499, 6.886], [11.08, 3.577, 9.143], [9.866, 11.147, 9.332], [1.353, 2.13, 8.095], [4.578, 1.641, 0.137], [7.721, 6.62, 4.335], [2.819, 8.08, 5.082], [5.334, 0.647, 5.17], [6.453, 5.842, 7.36], [2.184, 8.78, 8.931], [7.634, 9.23, 5.808], [5.415, 10.443, 10.315], [7.38, 9.94, 0.747], [3.264, 9.02, 0.171], [10.247, 8.627, 10.331], [7.135, 6.501, 10.254], [10.122, 8.014, 5.097], [4.472, 9.22, 7.923], [11.009, 3.711, 0.369], [9.813, 5.133, 4.918], [7.77, 4.245, 8.799], [6.454, 10.995, 7.512], [9.581, 5.788, 9.941], [9.853, 10.032, 6.97], [5.366, 3.265, 6.71], [10.72, 1.997, 4.362], [3.87, 1.018, 7.416], [4.798, 4.9, 9.285], [8.184, 9.265, 3.456], [1.305, 5.422, 9.421], [0.51, 11.355, 8.056], [4.396, 10.842, 1.413], [2.359, 2.765, 11.116], [2.055, 0.655, 1.148], [6.522, 4.754, 2.841]], "Ta": [[2.493, 10.242, 1.449], [2.549, 8.166, 7.067], [7.39, 2.723, 9.901], [9.039, 1.85, 5.425], [7.973, 6.128, 8.543], [11.15, 5.143, 10.559], [3.28, 2.484, 1.611], [4.834, 11.308, 3.457], [6.602, 8.156, 4.362], [1.268, 4.099, 8.014], [10.775, 6.372, 5.925], [4.756, 5.012, 7.06], [2.119, 0.47, 7.031], [0.441, 2.019, 0.729], [8.365, 4.919, 3.662], [6.322, 9.138, 7.325], [6.038, 11.372, 0.42], [5.79, 1.354, 6.905], [3.775, 9.449, 9.796], [1.931, 7.476, 3.594], [11.215, 8.528, 0.467], [9.455, 9.747, 5.201], [10.75, 1.547, 8.785]], "Te": [[10.864, 9.741, 8.628], [7.201, 5.747, 0.571], [8.585, 10.528, 2.081], [3.589, 1.809, 9.864], [3.994, 6.024, 10.538], [0.533, 0.755, 3.736]]}}, "structure_relaxed_by_dft": {"cubic_cell_side_angstrom": 11.454, "positions_angstrom": {"Nb": [[4.762, 5.399, 3.369]], "O": [[8.632, 0.407, 4.791], [4.269, 3.805, 2.311], [7.665, 1.97, 6.863], [10.895, 10.697, 4.047], [0.631, 7.141, 4.247], [0.216, 6.547, 0.109], [2.942, 4.083, 7.415], [7.168, 1.17, 11.275], [3.038, 0.063, 9.501], [5.527, 9.826, 3.909], [0.414, 10.184, 1.328], [3.628, 6.598, 7.588], [1.683, 8.121, 1.648], [1.62, 3.005, 2.177], [7.107, 3.901, 0.019], [1.351, 0.889, 5.623], [5.923, 1.89, 9.065], [0.201, 1.231, 10.607], [3.019, 6.107, 2.942], [5.053, 5.692, 0.531], [10.25, 1.903, 7.117], [0.287, 4.821, 6.461], [3.68, 1.309, 3.272], [8.966, 5.172, 1.792], [6.547, 0.655, 2.355], [4.578, 7.721, 10.204], [10.829, 1.301, 1.996], [9.675, 8.536, 1.163], [5.395, 7.233, 3.198], [2.38, 10.036, 6.668], [4.633, 5.195, 5.197], [9.103, 2.029, 9.713], [5.759, 7.918, 5.926], [2.556, 9.707, 3.366], [7.615, 8.146, 8.329], [9.405, 6.27, 7.123], [8.348, 3.437, 4.541], [0.864, 7.426, 6.881], [11.08, 3.508, 9.119], [9.737, 11.121, 9.354], [1.319, 2.008, 8.171], [4.524, 1.529, 0.141], [7.852, 6.832, 4.139], [3.092, 7.875, 5.214], [5.706, 0.925, 5.164], [6.456, 5.829, 7.412], [2.249, 8.743, 8.91], [7.605, 9.444, 5.714], [5.355, 10.481, 10.403], [7.261, 9.888, 0.842], [2.887, 9.494, 11.403], [11.418, 9.124, 10.32], [7.166, 6.414, 10.244], [10.066, 8.265, 5.407], [4.604, 9.148, 7.932], [11.051, 3.759, 0.299], [10.116, 5.486, 4.443], [7.792, 4.195, 8.85], [6.468, 11.022, 7.567], [9.662, 5.899, 9.746], [9.956, 10.578, 6.81], [5.378, 3.265, 6.917], [10.771, 2.122, 4.517], [3.9, 1.001, 7.192], [4.748, 4.875, 9.324], [8.304, 9.424, 3.343], [1.269, 5.335, 9.255], [0.522, 11.169, 8.318], [4.417, 10.829, 1.661], [2.408, 2.751, 11.227], [2.045, 0.688, 1.235], [6.563, 4.888, 2.929]], "Ta": [[2.358, 10.266, 1.576], [2.602, 8.09, 7.058], [7.407, 2.698, 9.974], [9.075, 2.015, 5.564], [8.025, 6.085, 8.488], [11.169, 5.109, 10.408], [3.302, 2.344, 1.728], [5.219, 0.158, 3.513], [6.585, 8.248, 4.291], [1.153, 3.995, 7.856], [10.839, 6.531, 5.824], [4.736, 5.002, 7.178], [2.139, 0.343, 7.182], [0.462, 2.132, 0.762], [8.464, 5.1, 3.541], [6.442, 9.154, 7.309], [5.979, 11.37, 0.471], [5.869, 1.385, 7.038], [3.786, 9.462, 9.737], [2.198, 7.699, 3.551], [0.059, 8.426, 0.549], [9.418, 10.013, 5.158], [10.755, 1.447, 8.901]], "Te": [[10.687, 9.75, 8.52], [7.078, 5.725, 0.544], [8.885, 10.185, 1.726], [3.594, 1.861, 9.9], [3.867, 6.006, 10.523], [0.452, 0.854, 3.794]]}}, "run_times": ["melt and quench on the learned potential PET-MAD-S 1.6 (with VASP's single points, to correct its pressure), 6 runs (102 atoms): 5,179 to 10,619 s each on 4 vCPUs (AMD EPYC, Intel Xeon).", "r²SCAN+rVV10 relaxation in VASP, 6 runs (102 atoms): 690 to 2,232 s each on 16 vCPUs (AMD EPYC, Intel Xeon).", "r²SCAN response to a field in VASP, 4 runs (102 atoms): 3,250 to 4,739 s each on 16 vCPUs (AMD EPYC).", "r²SCAN+rVV10 force constants in VASP, 4 runs (102 atoms): 599 to 800 s each on 16 vCPUs (AMD EPYC, Intel Xeon).", "r²SCAN+rVV10 elastic constants in VASP, 6 runs (102 atoms): 840 to 1,934 s each on 16 vCPUs (AMD EPYC, Intel Xeon).", "HSE06 levels in VASP, 4 runs (102 atoms): 297 to 362 s each on 16 vCPUs (AMD EPYC, Intel Xeon).", "r²SCAN optical spectrum in VASP, 4 runs (102 atoms): 599 to 1,015 s each on 16 vCPUs (AMD EPYC, Intel Xeon).", "r²SCAN response to a field in VASP (again, by damped steps, as the Born charges had missed their sum rule) (102 atoms): 4,655 s on 16 vCPUs (AMD EPYC)."]}